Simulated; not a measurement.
{"formula": "Co2AuTa4Se12", "space_group": "C2/m", "property": "Mössbauer parameters", "of": {"nucleus": "197Au"}, "method": {"name": "r²SCAN+rVV10", "program": "dft", "known_error": "Those of linear gold(I) were 11 to 38% too small, and those of square-planar gold(III) up to 1.9 mm/s off, most of all where the measured one is near zero."}, "notes": ["Spin–orbit coupling is left out, which can move the gradients at and beside Au and Ta. In our tests it moved some heavy elements' by next to nothing, and Bi's in Bi₂Se₃ by over half."], "structure": {"cell": {"a": 13.087, "b": 3.413, "c": 19.275, "beta": 108.53}, "sites": [["Co", "4i", 0.2293, 0, 0.2823], ["Au", "2a", 0, 0, 0], ["Ta", "4i", 0.2571, 0, 0.5922], ["Ta", "4i", 0.3742, 0, 0.8457], ["Se", "4i", 0.0336, 0, 0.8794], ["Se", "4i", 0.1283, 0, 0.4525], ["Se", "4i", 0.1949, 0, 0.0771], ["Se", "4i", 0.1835, 0, 0.7627], ["Se", "4i", 0.3768, 0, 0.3915], ["Se", "4i", 0.4007, 0, 0.7171]], "relaxed_in": "r²SCAN+rVV10", "starting_structure": "a guess, made by putting other elements into another crystal's structure, and relaxing or resizing it with learned potentials"}, "values": {"sites": {"Au": {"isomer_shift_mm_per_s": null, "quadrupole_splitting_mm_per_s": 1.6, "Vzz_1e21_V_per_m2": 15.0, "asymmetry": 0.11, "Vzz_axis": "along b"}}}, "ground_state": {"method": "r²SCAN+rVV10", "program": "dft", "energy_above_hull_meV_per_atom": 7, "magnetic_order": "none"}, "notes_on_the_results": {"notes": ["The parameters are for atoms at rest. Velocities are for the γ ray of 77.3 keV. The splitting has the sign of eQVzz, for the ground level's tabulated quadrupole moment Q of +547 mb (Stone, IAEA, INDC(NDS)-0833, 2021).", "At Au the isomer shift comes out as +1.41 mm/s.", "At Au, a coarser mesh of k-points changes the quadrupole splitting by 0.16 mm/s.", "By Löwdin's projections in the DFT code, Au's d orbitals hold 9.47 electrons, and dxy + dx²−y² − (dxz + dyz)/2 − dz² is −0.31, with z along the axis of Vzz. These counts move charge from anions to cations, so they compare only between sites with like neighbours, and to about 0.03 electron. A positive imbalance makes Vzz more positive, but uneven p orbitals, which aren't counted, often outweigh it.", "The isomer shift is against a source in Pt, from the density at the nucleus by a straight line that is fitted to the measured shifts of 12 sites. It misses those by nearly a fifth of their range, so the shift isn't given as a value."]}, "run_times": {"this_property": ["r²SCAN+rVV10 single point with electric field gradients (19 atoms, 480 k-points): 61 s on 16 vCPUs (Intel Xeon).", "r²SCAN+rVV10 single point with electric field gradients on a coarser k-mesh as a check (19 atoms, 216 k-points): 4.2 min on 4 vCPUs (Intel Xeon).", "r²SCAN+rVV10 single point (19 atoms, 216 k-points): 33 s on 16 vCPUs (AMD EPYC).", "Together these used 42 vCPU-minutes."]}}